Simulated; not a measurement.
{"material": "amorphous Si₀.₇Nb₀.₃O₂.₁₅ on 4H-SiC", "family": "amorphous insulators on GaN and silicon carbide", "design": {"channel": "4H-SiC", "host": "Si", "guest": "Nb", "share": 0.3, "nitrogen": 0}, "what": "one periodic stack of amorphous Si₀.₇Nb₀.₃O₂.₁₅ and 4H-SiC(0001), with two interfaces", "formula": "Nb10C120H24O83Si143", "method": "Quenched from the melt with the learned potential PET-MAD, and partly relaxed in r²SCAN with the channel's inner planes held. The barriers use this stack's line-up, HSE06 edges for the channel, and dielectric-dependent PBE0 edges for the vibrating glass. The channel is two mirrored halves, whose backs are capped with hydrogen and face each other across a gap.", "check_against_measurements": {"summary": "Barriers for holes were compared with 18 photoemission values from three groups, mostly of simple oxides on GaN. A change of insulator within one group's values was 0.63 eV off, against 1.03 eV for predicting no change, but among the metal oxides alone it was hardly better than predicting no change. Barriers for electrons failed the same check (1.6 eV off, no better than no change), and oxynitrides, the interface's own dipole and the other properties are unchecked.", "properties": {"barrier for holes": {"bar": "missed, with an error in a change of 0.63 eV, where 0.5 was allowed and predicting no change gives 1.03", "least_change_taken_as_resolved": "0.65 eV"}}, "failed": {"barrier for electrons": "an error in a change of 1.63 eV, against a bar of 0.50 and 1.60 for predicting no change"}}, "known_limit": "Against 12 measured cases on GaN and SiC, ten of this method's conduction edges were within about 0.8 eV, as often high as low. MgO's was about 3 eV too low, and that of an oxide of Al and Ti 1.5 eV too high. So a change in the barrier for electrons between insulators was no better than predicting none.", "caveats": ["By our own rule, a cell is partly crystallised if its cations' strongest Bragg peak is over half a perfect crystal's. Glassy ones have 0.15 to 0.4 of it, and some lie between.", "The hybrid's gaps of these glasses can miss those of real films by about 2 eV either way. Silica's is 9.9 eV against a measured 8.9 (Afanas'ev and Stesmans, 2000), and MgO's barriers on GaN are 2.3 eV for holes and 0.1 for electrons, against a measured 1.2 and 2.8 (Supardan and colleagues, 2019)."], "against_photoemission": "This very pair wasn't compared. In the check's SiO₂ on 4H-SiC, the insulator's conduction edge over the channel's valence edge is 0.13 eV above one group's measured value, and the barrier for holes is 0.88 eV above one group's measured value. This design may miss by another amount.", "quench_ps": 13.8, "partly_crystallised": false, "strongest_bragg_peak_of_the_cations": 0.214, "barriers_ev": {"electrons": 1.086, "holes": 3.335}, "r2scan_gap_at_one_k_point_ev": 2.238, "largest_force_left_ev_angstrom": 0.107, "structure_from_learned_potential": {"lattice_angstrom": [[9.228, 5.328, 0.0], [-9.228, 5.328, 0.0], [0.0, 0.0, 46.715]], "sites_fractional": [["Si", 0.0015, 0.5099, 0.5863], ["Si", 0.1681, 0.8384, 0.586], ["Si", 0.9999, 0.0023, 0.5869], ["Si", 0.161, 0.3345, 0.5843], ["Si", 0.3267, 0.663, 0.5864], ["Si", 0.327, 0.1695, 0.5865], ["Si", 0.4951, 0.5052, 0.585], ["Si", 0.668, 0.843, 0.5878], ["Si", 0.4928, 0.9973, 0.5871], ["Si", 0.6613, 0.3281, 0.587], ["Si", 0.8194, 0.6614, 0.589], ["Si", 0.8372, 0.1764, 0.5858], ["C", 0.167, 0.6723, 0.5722], ["C", 0.3324, 0.0055, 0.5727], ["C", 0.1628, 0.1673, 0.5722], ["C", 0.3286, 0.5, 0.572], ["C", 0.4967, 0.8322, 0.5744], ["C", 0.4973, 0.3354, 0.574], ["C", 0.6644, 0.6732, 0.5733], ["C", 0.8353, 0.0058, 0.5738], ["C", 0.6629, 0.1633, 0.5736], ["C", 0.8282, 0.4997, 0.5747], ["C", 0.9935, 0.83, 0.5753], ["C", 0.9992, 0.342, 0.5717], ["Si", 0.1669, 0.6676, 0.5324], ["Si", 0.3334, 0.0011, 0.5326], ["Si", 0.1659, 0.1663, 0.5323], ["Si", 0.3325, 0.5002, 0.5322], ["Si", 0.4995, 0.8329, 0.5332], ["Si", 0.4994, 0.3333, 0.533], ["Si", 0.6669, 0.6685, 0.5329], ["Si", 0.8338, 0.0008, 0.533], ["Si", 0.6658, 0.1658, 0.533], ["Si", 0.8324, 0.5001, 0.5334], ["Si", 0.9981, 0.832, 0.5336], ["Si", 0.9998, 0.3352, 0.5321], ["C", 0.1667, 0.5, 0.5194], ["C", 0.3333, 0.8333, 0.5194], ["C", 0.1667, 1.0, 0.5194], ["C", 0.3333, 0.3333, 0.5194], ["C", 0.5, 0.6667, 0.5194], ["C", 0.5, 0.1667, 0.5194], ["C", 0.6667, 0.5, 0.5194], ["C", 0.8333, 0.8333, 0.5194], ["C", 0.6667, 1.0, 0.5194], ["C", 0.8333, 0.3333, 0.5194], ["C", 0.0, 0.6667, 0.5194], ["C", 0.0, 0.1667, 0.5194], ["Si", 0.1667, 0.5, 0.4788], ["Si", 0.3333, 0.8333, 0.4788], ["Si", 0.1667, 1.0, 0.4788], ["Si", 0.3333, 0.3333, 0.4788], ["Si", 0.5, 0.6667, 0.4788], ["Si", 0.5, 0.1667, 0.4788], ["Si", 0.6667, 0.5, 0.4788], ["Si", 0.8333, 0.8333, 0.4788], ["Si", 0.6667, 1.0, 0.4788], ["Si", 0.8333, 0.3333, 0.4788], ["Si", 0.0, 0.6667, 0.4788], ["Si", 0.0, 0.1667, 0.4788], ["C", 0.1667, 0.6667, 0.4653], ["C", 0.3333, 0.0, 0.4653], ["C", 0.1667, 0.1667, 0.4653], ["C", 0.3333, 0.5, 0.4653], ["C", 0.5, 0.8333, 0.4653], ["C", 0.5, 0.3333, 0.4653], ["C", 0.6667, 0.6667, 0.4653], ["C", 0.8333, 0.0, 0.4653], ["C", 0.6667, 0.1667, 0.4653], ["C", 0.8333, 0.5, 0.4653], ["C", 0.0, 0.8333, 0.4653], ["C", 0.0, 0.3333, 0.4653], ["Si", 0.1667, 0.6667, 0.4249], ["Si", 0.3333, 0.0, 0.4249], ["Si", 0.1667, 0.1667, 0.4249], ["Si", 0.3333, 0.5, 0.4249], ["Si", 0.5, 0.8333, 0.4249], ["Si", 0.5, 0.3333, 0.4249], ["Si", 0.6667, 0.6667, 0.4249], ["Si", 0.8333, 0.0, 0.4249], ["Si", 0.6667, 0.1667, 0.4249], ["Si", 0.8333, 0.5, 0.4249], ["Si", 0.0, 0.8333, 0.4249], ["Si", 0.0, 0.3333, 0.4249], ["C", 1.0, 0.5, 0.4116], ["C", 0.1667, 0.8333, 0.4116], ["C", 0.0, 0.0, 0.4116], ["C", 0.1667, 0.3333, 0.4116], ["C", 0.3333, 0.6667, 0.4116], ["C", 0.3333, 0.1667, 0.4116], ["C", 0.5, 0.5, 0.4116], ["C", 0.6667, 0.8333, 0.4116], ["C", 0.5, 1.0, 0.4116], ["C", 0.6667, 0.3333, 0.4116], ["C", 0.8333, 0.6667, 0.4116], ["C", 0.8333, 0.1667, 0.4116], ["Si", 1.0, 0.5, 0.371], ["Si", 0.1667, 0.8333, 0.371], ["Si", 0.0, 0.0, 0.371], ["Si", 0.1667, 0.3333, 0.371], ["Si", 0.3333, 0.6667, 0.371], ["Si", 0.3333, 0.1667, 0.371], ["Si", 0.5, 0.5, 0.371], ["Si", 0.6667, 0.8333, 0.371], ["Si", 0.5, 1.0, 0.371], ["Si", 0.6667, 0.3333, 0.371], ["Si", 0.8333, 0.6667, 0.371], ["Si", 0.8333, 0.1667, 0.371], ["C", 0.1667, 0.6667, 0.3575], ["C", 0.3333, 0.0, 0.3575], ["C", 0.1667, 0.1667, 0.3575], ["C", 0.3333, 0.5, 0.3575], ["C", 0.5, 0.8333, 0.3575], ["C", 0.5, 0.3333, 0.3575], ["C", 0.6667, 0.6667, 0.3575], ["C", 0.8333, 0.0, 0.3575], ["C", 0.6667, 0.1667, 0.3575], ["C", 0.8333, 0.5, 0.3575], ["C", 0.0, 0.8333, 0.3575], ["C", 0.0, 0.3333, 0.3575], ["H", 0.1667, 0.6667, 0.3346], ["H", 0.3333, 0.0, 0.3346], ["H", 0.1667, 0.1667, 0.3346], ["H", 0.3333, 0.5, 0.3346], ["H", 0.5, 0.8333, 0.3346], ["H", 0.5, 0.3333, 0.3346], ["H", 0.6667, 0.6667, 0.3346], ["H", 0.8333, 0.0, 0.3346], ["H", 0.6667, 0.1667, 0.3346], ["H", 0.8333, 0.5, 0.3346], ["H", 0.0, 0.8333, 0.3346], ["H", 0.0, 0.3333, 0.3346], ["Si", 0.9951, 0.4952, 0.999], ["Si", 0.1642, 0.8298, 0.9995], ["Si", 0.0094, 0.0051, 0.0004], ["Si", 0.1718, 0.3384, 0.0011], ["Si", 0.3339, 0.6646, 0.0], ["Si", 0.3362, 0.1688, 0.0016], ["Si", 0.4993, 0.5022, 0.9997], ["Si", 0.6734, 0.8467, 0.9973], ["Si", 0.4995, 0.0026, 0.0], ["Si", 0.6674, 0.3329, 0.0], ["Si", 0.8374, 0.6704, 0.9993], ["Si", 0.8424, 0.1706, 0.0021], ["C", 0.1654, 0.6641, 0.0125], ["C", 0.3314, 0.998, 0.0137], ["C", 0.1712, 0.1712, 0.0141], ["C", 0.3366, 0.5026, 0.0151], ["C", 0.502, 0.8361, 0.0118], ["C", 0.5034, 0.337, 0.0137], ["C", 0.6691, 0.6731, 0.0106], ["C", 0.8393, 0.0018, 0.0137], ["C", 0.67, 0.1675, 0.0135], ["C", 0.8317, 0.5009, 0.0131], ["C", 0.0021, 0.8351, 0.0137], ["C", 0.0047, 0.3369, 0.0144], ["Si", 0.1662, 0.6659, 0.0534], ["Si", 0.3325, 0.999, 0.054], ["Si", 0.1674, 0.1675, 0.0543], ["Si", 0.3338, 0.5004, 0.0545], ["Si", 0.5006, 0.8338, 0.0532], ["Si", 0.5009, 0.3345, 0.054], ["Si", 0.6671, 0.6683, 0.0528], ["Si", 0.8341, 0.9995, 0.054], ["Si", 0.6671, 0.1669, 0.054], ["Si", 0.8328, 0.5001, 0.0536], ["Si", 0.0003, 0.8335, 0.0539], ["Si", 0.0011, 0.3345, 0.0543], ["C", 0.1667, 0.5, 0.0673], ["C", 0.3333, 0.8333, 0.0673], ["C", 0.1667, 1.0, 0.0673], ["C", 0.3333, 0.3333, 0.0673], ["C", 0.5, 0.6667, 0.0673], ["C", 0.5, 0.1667, 0.0673], ["C", 0.6667, 0.5, 0.0673], ["C", 0.8333, 0.8333, 0.0673], ["C", 0.6667, 1.0, 0.0673], ["C", 0.8333, 0.3333, 0.0673], ["C", 0.0, 0.6667, 0.0673], ["C", 0.0, 0.1667, 0.0673], ["Si", 0.1667, 0.5, 0.1078], ["Si", 0.3333, 0.8333, 0.1078], ["Si", 0.1667, 1.0, 0.1078], ["Si", 0.3333, 0.3333, 0.1078], ["Si", 0.5, 0.6667, 0.1078], ["Si", 0.5, 0.1667, 0.1078], ["Si", 0.6667, 0.5, 0.1078], ["Si", 0.8333, 0.8333, 0.1078], ["Si", 0.6667, 1.0, 0.1078], ["Si", 0.8333, 0.3333, 0.1078], ["Si", 0.0, 0.6667, 0.1078], ["Si", 0.0, 0.1667, 0.1078], ["C", 0.1667, 0.6667, 0.1213], ["C", 0.3333, 0.0, 0.1213], ["C", 0.1667, 0.1667, 0.1213], ["C", 0.3333, 0.5, 0.1213], ["C", 0.5, 0.8333, 0.1213], ["C", 0.5, 0.3333, 0.1213], ["C", 0.6667, 0.6667, 0.1213], ["C", 0.8333, 0.0, 0.1213], ["C", 0.6667, 0.1667, 0.1213], ["C", 0.8333, 0.5, 0.1213], ["C", 0.0, 0.8333, 0.1213], ["C", 0.0, 0.3333, 0.1213], ["Si", 0.1667, 0.6667, 0.1617], ["Si", 0.3333, 0.0, 0.1617], ["Si", 0.1667, 0.1667, 0.1617], ["Si", 0.3333, 0.5, 0.1617], ["Si", 0.5, 0.8333, 0.1617], ["Si", 0.5, 0.3333, 0.1617], ["Si", 0.6667, 0.6667, 0.1617], ["Si", 0.8333, 0.0, 0.1617], ["Si", 0.6667, 0.1667, 0.1617], ["Si", 0.8333, 0.5, 0.1617], ["Si", 0.0, 0.8333, 0.1617], ["Si", 0.0, 0.3333, 0.1617], ["C", 1.0, 0.5, 0.1751], ["C", 0.1667, 0.8333, 0.1751], ["C", 0.0, 0.0, 0.1751], ["C", 0.1667, 0.3333, 0.1751], ["C", 0.3333, 0.6667, 0.1751], ["C", 0.3333, 0.1667, 0.1751], ["C", 0.5, 0.5, 0.1751], ["C", 0.6667, 0.8333, 0.1751], ["C", 0.5, 1.0, 0.1751], ["C", 0.6667, 0.3333, 0.1751], ["C", 0.8333, 0.6667, 0.1751], ["C", 0.8333, 0.1667, 0.1751], ["Si", 1.0, 0.5, 0.2156], ["Si", 0.1667, 0.8333, 0.2156], ["Si", 0.0, 0.0, 0.2156], ["Si", 0.1667, 0.3333, 0.2156], ["Si", 0.3333, 0.6667, 0.2156], ["Si", 0.3333, 0.1667, 0.2156], ["Si", 0.5, 0.5, 0.2156], ["Si", 0.6667, 0.8333, 0.2156], ["Si", 0.5, 1.0, 0.2156], ["Si", 0.6667, 0.3333, 0.2156], ["Si", 0.8333, 0.6667, 0.2156], ["Si", 0.8333, 0.1667, 0.2156], ["C", 0.1667, 0.6667, 0.2291], ["C", 0.3333, 0.0, 0.2291], ["C", 0.1667, 0.1667, 0.2291], ["C", 0.3333, 0.5, 0.2291], ["C", 0.5, 0.8333, 0.2291], ["C", 0.5, 0.3333, 0.2291], ["C", 0.6667, 0.6667, 0.2291], ["C", 0.8333, 0.0, 0.2291], ["C", 0.6667, 0.1667, 0.2291], ["C", 0.8333, 0.5, 0.2291], ["C", 0.0, 0.8333, 0.2291], ["C", 0.0, 0.3333, 0.2291], ["H", 0.1667, 0.6667, 0.252], ["H", 0.3333, 0.0, 0.252], ["H", 0.1667, 0.1667, 0.252], ["H", 0.3333, 0.5, 0.252], ["H", 0.5, 0.8333, 0.252], ["H", 0.5, 0.3333, 0.252], ["H", 0.6667, 0.6667, 0.252], ["H", 0.8333, 0.0, 0.252], ["H", 0.6667, 0.1667, 0.252], ["H", 0.8333, 0.5, 0.252], ["H", 0.0, 0.8333, 0.252], ["H", 0.0, 0.3333, 0.252], ["O", 0.5683, 0.4204, 0.66], ["O", 0.7589, 0.672, 0.7919], ["Si", 0.5638, 0.1269, 0.7563], ["O", 0.7241, 0.1301, 0.9249], ["Si", 0.0421, 0.0217, 0.9311], ["O", 0.5847, 0.0278, 0.7329], ["O", 0.0733, 0.8345, 0.8578], ["Nb", 0.2019, 0.9444, 0.7326], ["O", 0.6503, 0.3042, 0.6214], ["O", 0.7698, 0.93, 0.7814], ["O", 0.407, 0.324, 0.8829], ["O", 0.8393, 0.8864, 0.6897], ["O", 0.2631, 0.7232, 0.9051], ["O", 0.0973, 0.4538, 0.6636], ["Si", 0.2253, 0.9615, 0.8461], ["O", 0.5012, 0.0446, 0.7864], ["O", 0.54, 0.8966, 0.6816], ["O", 0.1284, 0.1916, 0.6645], ["O", 0.1902, 0.355, 0.9663], ["Nb", 0.179, 0.2812, 0.7437], ["Si", 0.8482, 0.7703, 0.7104], ["O", 0.9763, 0.4623, 0.7771], ["O", 0.3199, 0.4959, 0.918], ["O", 0.7947, 0.5923, 0.8651], ["Si", 0.3901, 0.6732, 0.7615], ["O", 0.552, 0.4836, 0.826], ["Nb", 0.2072, 0.5542, 0.8919], ["O", 0.4621, 0.1674, 0.919], ["O", 0.339, 0.9302, 0.7059], ["Si", 0.6071, 0.2923, 0.6548], ["O", 0.9627, 0.4714, 0.9652], ["O", 0.8569, 0.6804, 0.9644], ["O", 0.1727, 0.1025, 0.7301], ["O", 0.0113, 0.8277, 0.7226], ["Si", 0.3433, 0.9043, 0.7931], ["O", 0.6463, 0.3062, 0.9643], ["Si", 0.8865, 0.0995, 0.7885], ["O", 0.7494, 0.7487, 0.7384], ["O", 0.1918, 0.134, 0.9149], ["Si", 0.5042, 0.3471, 0.7416], ["O", 0.4911, 0.5219, 0.6193], ["O", 0.8171, 0.6279, 0.6922], ["O", 0.6916, 0.893, 0.9625], ["Si", 0.662, 0.5004, 0.7998], ["O", 0.2311, 0.3198, 0.8356], ["Nb", 0.862, 0.3467, 0.9296], ["O", 0.3474, 0.762, 0.7839], ["O", 0.7142, 0.2727, 0.7607], ["Si", 0.164, 0.5964, 0.6425], ["O", 0.3559, 0.1704, 0.967], ["Si", 0.1665, 0.1839, 0.8127], ["O", 0.1883, 0.8552, 0.6205], ["Si", 0.3303, 0.4974, 0.9516], ["O", 0.0159, 0.0126, 0.6225], ["O", 0.8215, 0.1989, 0.8016], ["O", 0.4677, 0.9761, 0.622], ["Si", 0.7767, 0.4635, 0.7004], ["O", 0.3337, 0.642, 0.9654], ["O", 0.1604, 0.7016, 0.7367], ["Nb", 0.006, 0.2605, 0.6501], ["O", 0.3785, 0.376, 0.7311], ["O", 0.0091, 0.8621, 0.9217], ["Si", 0.3397, 0.1648, 0.8984], ["O", 0.3038, 0.8949, 0.8264], ["O", 0.2304, 0.9257, 0.7717], ["O", 0.9048, 0.4672, 0.7189], ["O", 0.0223, 0.5412, 0.6212], ["O", 0.2358, 0.2544, 0.7824], ["Si", 0.4924, 0.1653, 0.9522], ["O", 0.765, 0.3872, 0.9059], ["Si", 0.9995, 0.7379, 0.9437], ["O", 0.0588, 0.5519, 0.8647], ["O", 0.4306, 0.749, 0.7298], ["O", 0.302, 0.6398, 0.6212], ["O", 0.8665, 0.1744, 0.9676], ["O", 0.3675, 0.5791, 0.8637], ["O", 0.9799, 0.1765, 0.7601], ["O", 0.6191, 0.6874, 0.6636], ["Nb", 0.3282, 0.9375, 0.6523], ["O", 0.9821, 0.6234, 0.9196], ["Nb", 0.4068, 0.4386, 0.853], ["O", 0.4752, 0.4982, 0.9648], ["Nb", 0.0696, 0.5113, 0.7406], ["O", 0.1462, 0.3265, 0.6188], ["O", 0.7547, 0.4214, 0.808], ["Si", 0.7082, 0.7632, 0.7713], ["O", 0.8632, 0.2088, 0.6199], ["O", 0.1041, 0.3673, 0.7192], ["O", 0.4945, 0.0232, 0.9651], ["O", 0.7546, 0.3546, 0.6741], ["Nb", 0.9669, 0.653, 0.8777], ["Si", 0.1604, 0.0908, 0.6433], ["O", 0.4842, 0.1339, 0.6649], ["O", 0.1888, 0.9894, 0.6651], ["Si", 0.7839, 0.0437, 0.9435], ["Si", 0.819, 0.3394, 0.7885], ["O", 0.2511, 0.5109, 0.7599], ["O", 0.2309, 0.7357, 0.6641], ["O", 0.0344, 0.392, 0.9109], ["O", 0.6318, 0.4049, 0.7189], ["O", 0.0381, 0.0198, 0.9661], ["O", 0.9032, 0.0365, 0.9229], ["O", 0.6847, 0.8756, 0.6229], ["O", 0.9928, 0.1002, 0.8134], ["O", 0.8356, 0.0998, 0.6675], ["Si", 0.471, 0.8956, 0.7129], ["Si", 0.6202, 0.5695, 0.6425], ["O", 0.5603, 0.4162, 0.7728], ["O", 0.3176, 0.0504, 0.8737], ["O", 0.7745, 0.6354, 0.6238], ["O", 0.1427, 0.8116, 0.9645], ["O", 0.2171, 0.0761, 0.8248], ["Nb", 0.7032, 0.8974, 0.6639], ["O", 0.4451, 0.1696, 0.7439], ["O", 0.3039, 0.1618, 0.6219], ["O", 0.5334, 0.6781, 0.7739]]}, "structure_after_r2scan": {"lattice_angstrom": [[9.228, 5.328, 0.0], [-9.228, 5.328, 0.0], [0.0, 0.0, 46.715]], "sites_fractional": [["Si", 0.0022, 0.5064, 0.5864], ["Si", 0.1679, 0.8344, 0.5855], ["Si", 0.0006, 0.999, 0.587], ["Si", 0.1615, 0.331, 0.5845], ["Si", 0.3275, 0.6595, 0.5862], ["Si", 0.328, 0.1657, 0.5862], ["Si", 0.4955, 0.5004, 0.5852], ["Si", 0.6685, 0.8382, 0.5884], ["Si", 0.4935, 0.9936, 0.5865], ["Si", 0.6617, 0.3242, 0.5868], ["Si", 0.8199, 0.6565, 0.5888], ["Si", 0.8372, 0.1726, 0.5863], ["C", 0.1673, 0.6689, 0.5721], ["C", 0.3325, 0.0021, 0.5725], ["C", 0.1635, 0.1644, 0.5723], ["C", 0.3295, 0.4966, 0.5721], ["C", 0.4978, 0.8288, 0.5743], ["C", 0.4979, 0.3319, 0.5738], ["C", 0.6643, 0.6691, 0.5735], ["C", 0.8353, 0.0024, 0.5742], ["C", 0.6638, 0.1604, 0.5734], ["C", 0.829, 0.4959, 0.5746], ["C", 0.9935, 0.827, 0.5752], ["C", 0.9993, 0.3385, 0.572], ["Si", 0.1669, 0.667, 0.5323], ["Si", 0.3335, 0.0007, 0.5325], ["Si", 0.1661, 0.166, 0.5324], ["Si", 0.3326, 0.4995, 0.5322], ["Si", 0.4998, 0.8321, 0.5332], ["Si", 0.4994, 0.3326, 0.533], ["Si", 0.6668, 0.6679, 0.5331], ["Si", 0.8337, 0.0003, 0.5332], ["Si", 0.6661, 0.1652, 0.5329], ["Si", 0.8326, 0.4993, 0.5333], ["Si", 0.9979, 0.8314, 0.5335], ["Si", 0.9998, 0.3346, 0.5323], ["C", 0.1667, 0.5, 0.5194], ["C", 0.3333, 0.8333, 0.5194], ["C", 0.1667, 1.0, 0.5194], ["C", 0.3333, 0.3333, 0.5194], ["C", 0.5, 0.6667, 0.5194], ["C", 0.5, 0.1667, 0.5194], ["C", 0.6667, 0.5, 0.5194], ["C", 0.8333, 0.8333, 0.5194], ["C", 0.6667, 1.0, 0.5194], ["C", 0.8333, 0.3333, 0.5194], ["C", 0.0, 0.6667, 0.5194], ["C", 0.0, 0.1667, 0.5194], ["Si", 0.1667, 0.5, 0.4788], ["Si", 0.3333, 0.8333, 0.4788], ["Si", 0.1667, 1.0, 0.4788], ["Si", 0.3333, 0.3333, 0.4788], ["Si", 0.5, 0.6667, 0.4788], ["Si", 0.5, 0.1667, 0.4788], ["Si", 0.6667, 0.5, 0.4788], ["Si", 0.8333, 0.8333, 0.4788], ["Si", 0.6667, 1.0, 0.4788], ["Si", 0.8333, 0.3333, 0.4788], ["Si", 0.0, 0.6667, 0.4788], ["Si", 0.0, 0.1667, 0.4788], ["C", 0.1667, 0.6667, 0.4653], ["C", 0.3333, 0.0, 0.4653], ["C", 0.1667, 0.1667, 0.4653], ["C", 0.3333, 0.5, 0.4653], ["C", 0.5, 0.8333, 0.4653], ["C", 0.5, 0.3333, 0.4653], ["C", 0.6667, 0.6667, 0.4653], ["C", 0.8333, 0.0, 0.4653], ["C", 0.6667, 0.1667, 0.4653], ["C", 0.8333, 0.5, 0.4653], ["C", 0.0, 0.8333, 0.4653], ["C", 0.0, 0.3333, 0.4653], ["Si", 0.1667, 0.6667, 0.4249], ["Si", 0.3333, 0.0, 0.4249], ["Si", 0.1667, 0.1667, 0.4249], ["Si", 0.3333, 0.5, 0.4249], ["Si", 0.5, 0.8333, 0.4249], ["Si", 0.5, 0.3333, 0.4249], ["Si", 0.6667, 0.6667, 0.4249], ["Si", 0.8333, 0.0, 0.4249], ["Si", 0.6667, 0.1667, 0.4249], ["Si", 0.8333, 0.5, 0.4249], ["Si", 0.0, 0.8333, 0.4249], ["Si", 0.0, 0.3333, 0.4249], ["C", 1.0, 0.5, 0.4116], ["C", 0.1667, 0.8333, 0.4116], ["C", 0.0, 0.0, 0.4116], ["C", 0.1667, 0.3333, 0.4116], ["C", 0.3333, 0.6667, 0.4116], ["C", 0.3333, 0.1667, 0.4116], ["C", 0.5, 0.5, 0.4116], ["C", 0.6667, 0.8333, 0.4116], ["C", 0.5, 1.0, 0.4116], ["C", 0.6667, 0.3333, 0.4116], ["C", 0.8333, 0.6667, 0.4116], ["C", 0.8333, 0.1667, 0.4116], ["Si", 1.0, 0.5, 0.371], ["Si", 0.1667, 0.8333, 0.371], ["Si", 0.0, 0.0, 0.371], ["Si", 0.1667, 0.3333, 0.371], ["Si", 0.3333, 0.6667, 0.371], ["Si", 0.3333, 0.1667, 0.371], ["Si", 0.5, 0.5, 0.371], ["Si", 0.6667, 0.8333, 0.371], ["Si", 0.5, 1.0, 0.371], ["Si", 0.6667, 0.3333, 0.371], ["Si", 0.8333, 0.6667, 0.371], ["Si", 0.8333, 0.1667, 0.371], ["C", 0.1667, 0.6667, 0.3575], ["C", 0.3333, 0.0, 0.3575], ["C", 0.1667, 0.1667, 0.3575], ["C", 0.3333, 0.5, 0.3575], ["C", 0.5, 0.8333, 0.3575], ["C", 0.5, 0.3333, 0.3575], ["C", 0.6667, 0.6667, 0.3575], ["C", 0.8333, 0.0, 0.3575], ["C", 0.6667, 0.1667, 0.3575], ["C", 0.8333, 0.5, 0.3575], ["C", 0.0, 0.8333, 0.3575], ["C", 0.0, 0.3333, 0.3575], ["H", 0.1667, 0.6667, 0.3346], ["H", 0.3333, 0.0, 0.3346], ["H", 0.1667, 0.1667, 0.3346], ["H", 0.3333, 0.5, 0.3346], ["H", 0.5, 0.8333, 0.3346], ["H", 0.5, 0.3333, 0.3346], ["H", 0.6667, 0.6667, 0.3346], ["H", 0.8333, 0.0, 0.3346], ["H", 0.6667, 0.1667, 0.3346], ["H", 0.8333, 0.5, 0.3346], ["H", 0.0, 0.8333, 0.3346], ["H", 0.0, 0.3333, 0.3346], ["Si", 0.9951, 0.4936, 0.9994], ["Si", 0.1635, 0.8283, 0.9995], ["Si", 0.0088, 0.0039, 0.0006], ["Si", 0.1713, 0.3366, 0.0012], ["Si", 0.3336, 0.6634, 0.9999], ["Si", 0.3359, 0.1675, 0.0015], ["Si", 0.4995, 0.5012, 0.9998], ["Si", 0.6733, 0.8458, 0.9973], ["Si", 0.4995, 0.0008, 0.0005], ["Si", 0.6671, 0.3319, 0.9999], ["Si", 0.8369, 0.6688, 0.9994], ["Si", 0.8425, 0.1698, 0.0022], ["C", 0.1657, 0.6632, 0.0124], ["C", 0.331, 0.9967, 0.0136], ["C", 0.1712, 0.1698, 0.014], ["C", 0.3365, 0.5017, 0.0151], ["C", 0.5017, 0.8344, 0.0118], ["C", 0.5033, 0.336, 0.0136], ["C", 0.6692, 0.6722, 0.0105], ["C", 0.8391, 0.001, 0.0137], ["C", 0.6703, 0.1669, 0.0135], ["C", 0.8316, 0.4998, 0.013], ["C", 0.0016, 0.834, 0.0137], ["C", 0.0046, 0.3358, 0.0146], ["Si", 0.1662, 0.6656, 0.0533], ["Si", 0.3321, 0.9985, 0.0539], ["Si", 0.1675, 0.1673, 0.0542], ["Si", 0.3337, 0.5002, 0.0544], ["Si", 0.5004, 0.8333, 0.0532], ["Si", 0.5008, 0.3343, 0.0539], ["Si", 0.6671, 0.6682, 0.0528], ["Si", 0.8341, 0.9993, 0.0539], ["Si", 0.6673, 0.1669, 0.0539], ["Si", 0.8326, 0.4997, 0.0536], ["Si", 0.0002, 0.8334, 0.0538], ["Si", 0.0012, 0.3343, 0.0543], ["C", 0.1667, 0.5, 0.0673], ["C", 0.3333, 0.8333, 0.0673], ["C", 0.1667, 1.0, 0.0673], ["C", 0.3333, 0.3333, 0.0673], ["C", 0.5, 0.6667, 0.0673], ["C", 0.5, 0.1667, 0.0673], ["C", 0.6667, 0.5, 0.0673], ["C", 0.8333, 0.8333, 0.0673], ["C", 0.6667, 1.0, 0.0673], ["C", 0.8333, 0.3333, 0.0673], ["C", 0.0, 0.6667, 0.0673], ["C", 0.0, 0.1667, 0.0673], ["Si", 0.1667, 0.5, 0.1078], ["Si", 0.3333, 0.8333, 0.1078], ["Si", 0.1667, 1.0, 0.1078], ["Si", 0.3333, 0.3333, 0.1078], ["Si", 0.5, 0.6667, 0.1078], ["Si", 0.5, 0.1667, 0.1078], ["Si", 0.6667, 0.5, 0.1078], ["Si", 0.8333, 0.8333, 0.1078], ["Si", 0.6667, 1.0, 0.1078], ["Si", 0.8333, 0.3333, 0.1078], ["Si", 0.0, 0.6667, 0.1078], ["Si", 0.0, 0.1667, 0.1078], ["C", 0.1667, 0.6667, 0.1213], ["C", 0.3333, 0.0, 0.1213], ["C", 0.1667, 0.1667, 0.1213], ["C", 0.3333, 0.5, 0.1213], ["C", 0.5, 0.8333, 0.1213], ["C", 0.5, 0.3333, 0.1213], ["C", 0.6667, 0.6667, 0.1213], ["C", 0.8333, 0.0, 0.1213], ["C", 0.6667, 0.1667, 0.1213], ["C", 0.8333, 0.5, 0.1213], ["C", 0.0, 0.8333, 0.1213], ["C", 0.0, 0.3333, 0.1213], ["Si", 0.1667, 0.6667, 0.1617], ["Si", 0.3333, 0.0, 0.1617], ["Si", 0.1667, 0.1667, 0.1617], ["Si", 0.3333, 0.5, 0.1617], ["Si", 0.5, 0.8333, 0.1617], ["Si", 0.5, 0.3333, 0.1617], ["Si", 0.6667, 0.6667, 0.1617], ["Si", 0.8333, 0.0, 0.1617], ["Si", 0.6667, 0.1667, 0.1617], ["Si", 0.8333, 0.5, 0.1617], ["Si", 0.0, 0.8333, 0.1617], ["Si", 0.0, 0.3333, 0.1617], ["C", 1.0, 0.5, 0.1751], ["C", 0.1667, 0.8333, 0.1751], ["C", 0.0, 0.0, 0.1751], ["C", 0.1667, 0.3333, 0.1751], ["C", 0.3333, 0.6667, 0.1751], ["C", 0.3333, 0.1667, 0.1751], ["C", 0.5, 0.5, 0.1751], ["C", 0.6667, 0.8333, 0.1751], ["C", 0.5, 1.0, 0.1751], ["C", 0.6667, 0.3333, 0.1751], ["C", 0.8333, 0.6667, 0.1751], ["C", 0.8333, 0.1667, 0.1751], ["Si", 1.0, 0.5, 0.2156], ["Si", 0.1667, 0.8333, 0.2156], ["Si", 0.0, 0.0, 0.2156], ["Si", 0.1667, 0.3333, 0.2156], ["Si", 0.3333, 0.6667, 0.2156], ["Si", 0.3333, 0.1667, 0.2156], ["Si", 0.5, 0.5, 0.2156], ["Si", 0.6667, 0.8333, 0.2156], ["Si", 0.5, 1.0, 0.2156], ["Si", 0.6667, 0.3333, 0.2156], ["Si", 0.8333, 0.6667, 0.2156], ["Si", 0.8333, 0.1667, 0.2156], ["C", 0.1667, 0.6667, 0.2291], ["C", 0.3333, 0.0, 0.2291], ["C", 0.1667, 0.1667, 0.2291], ["C", 0.3333, 0.5, 0.2291], ["C", 0.5, 0.8333, 0.2291], ["C", 0.5, 0.3333, 0.2291], ["C", 0.6667, 0.6667, 0.2291], ["C", 0.8333, 0.0, 0.2291], ["C", 0.6667, 0.1667, 0.2291], ["C", 0.8333, 0.5, 0.2291], ["C", 0.0, 0.8333, 0.2291], ["C", 0.0, 0.3333, 0.2291], ["H", 0.1667, 0.6667, 0.252], ["H", 0.3333, 0.0, 0.252], ["H", 0.1667, 0.1667, 0.252], ["H", 0.3333, 0.5, 0.252], ["H", 0.5, 0.8333, 0.252], ["H", 0.5, 0.3333, 0.252], ["H", 0.6667, 0.6667, 0.252], ["H", 0.8333, 0.0, 0.252], ["H", 0.6667, 0.1667, 0.252], ["H", 0.8333, 0.5, 0.252], ["H", 0.0, 0.8333, 0.252], ["H", 0.0, 0.3333, 0.252], ["O", 0.5733, 0.4064, 0.6603], ["O", 0.7657, 0.6406, 0.7931], ["Si", 0.5668, 0.0893, 0.7595], ["O", 0.7314, 0.1369, 0.9251], ["Si", 0.0401, 0.0159, 0.9315], ["O", 0.587, 0.9868, 0.7369], ["O", 0.0776, 0.7826, 0.8627], ["Nb", 0.2056, 0.905, 0.7355], ["O", 0.6497, 0.2943, 0.621], ["O", 0.7693, 0.8948, 0.7834], ["O", 0.4175, 0.3095, 0.8851], ["O", 0.8486, 0.8619, 0.6909], ["O", 0.2655, 0.7069, 0.8994], ["O", 0.0998, 0.4483, 0.664], ["Si", 0.2178, 0.9147, 0.8489], ["O", 0.5046, 0.0105, 0.7899], ["O", 0.5551, 0.8751, 0.6847], ["O", 0.1361, 0.1903, 0.6643], ["O", 0.1904, 0.3528, 0.9664], ["Nb", 0.1805, 0.2407, 0.7459], ["Si", 0.8549, 0.7434, 0.7115], ["O", 0.9797, 0.4237, 0.7783], ["O", 0.3232, 0.4893, 0.918], ["O", 0.7913, 0.5683, 0.8585], ["Si", 0.3931, 0.6371, 0.763], ["O", 0.549, 0.4448, 0.8252], ["Nb", 0.2114, 0.534, 0.8895], ["O", 0.4605, 0.1467, 0.9191], ["O", 0.3454, 0.9003, 0.7093], ["Si", 0.6106, 0.2783, 0.6546], ["O", 0.9615, 0.4659, 0.9655], ["O", 0.8549, 0.6745, 0.9645], ["O", 0.1749, 0.063, 0.7326], ["O", 0.0177, 0.7916, 0.723], ["Si", 0.3483, 0.8671, 0.7964], ["O", 0.6455, 0.3042, 0.9638], ["Si", 0.8863, 0.0636, 0.7906], ["O", 0.7601, 0.724, 0.7399], ["O", 0.1922, 0.1233, 0.9151], ["Si", 0.5096, 0.3095, 0.7429], ["O", 0.4921, 0.5092, 0.6198], ["O", 0.8147, 0.5961, 0.6943], ["O", 0.6926, 0.8947, 0.9624], ["Si", 0.6696, 0.4687, 0.801], ["O", 0.2354, 0.2642, 0.8388], ["Nb", 0.8721, 0.3504, 0.9295], ["O", 0.3571, 0.7281, 0.7862], ["O", 0.7184, 0.2352, 0.7624], ["Si", 0.1659, 0.5891, 0.6424], ["O", 0.3572, 0.1678, 0.9668], ["Si", 0.163, 0.1343, 0.8147], ["O", 0.1873, 0.8488, 0.6201], ["Si", 0.3309, 0.4944, 0.9519], ["O", 0.0188, 0.0089, 0.6226], ["O", 0.8218, 0.1628, 0.8037], ["O", 0.4678, 0.9691, 0.6212], ["Si", 0.7802, 0.4326, 0.7014], ["O", 0.3333, 0.6393, 0.9651], ["O", 0.1622, 0.6641, 0.7387], ["Nb", 0.0082, 0.2537, 0.6502], ["O", 0.3804, 0.3354, 0.7335], ["O", 0.0028, 0.8558, 0.9225], ["Si", 0.3374, 0.1452, 0.8989], ["O", 0.3086, 0.8569, 0.8298], ["O", 0.2346, 0.8841, 0.7743], ["O", 0.9084, 0.4332, 0.7196], ["O", 0.0243, 0.5373, 0.6213], ["O", 0.2346, 0.2105, 0.7847], ["Si", 0.4926, 0.1595, 0.9525], ["O", 0.7964, 0.391, 0.899], ["Si", 0.9972, 0.7327, 0.9437], ["O", 0.0497, 0.5032, 0.8642], ["O", 0.4293, 0.7105, 0.7308], ["O", 0.3026, 0.6319, 0.6209], ["O", 0.8704, 0.1744, 0.9677], ["O", 0.3618, 0.5443, 0.8609], ["O", 0.9811, 0.1404, 0.7623], ["O", 0.6264, 0.6713, 0.6642], ["Nb", 0.3276, 0.9302, 0.6509], ["O", 0.9806, 0.6141, 0.9207], ["Nb", 0.4096, 0.4068, 0.853], ["O", 0.476, 0.4966, 0.9649], ["Nb", 0.072, 0.4731, 0.742], ["O", 0.1458, 0.3217, 0.619], ["O", 0.7593, 0.387, 0.8093], ["Si", 0.7125, 0.73, 0.7727], ["O", 0.8628, 0.2024, 0.6207], ["O", 0.1079, 0.3293, 0.721], ["O", 0.4962, 0.0196, 0.9656], ["O", 0.7598, 0.3344, 0.6732], ["Nb", 0.9393, 0.5891, 0.8775], ["Si", 0.1638, 0.086, 0.6434], ["O", 0.4871, 0.1196, 0.6651], ["O", 0.1913, 0.9829, 0.6649], ["Si", 0.7872, 0.0453, 0.9436], ["Si", 0.8224, 0.3034, 0.7902], ["O", 0.2537, 0.4752, 0.7618], ["O", 0.236, 0.731, 0.6635], ["O", 0.0397, 0.3804, 0.9137], ["O", 0.6307, 0.3594, 0.7188], ["O", 0.0375, 0.0194, 0.9662], ["O", 0.9052, 0.0372, 0.9228], ["O", 0.6857, 0.8635, 0.6237], ["O", 0.9907, 0.0653, 0.8157], ["O", 0.8468, 0.0823, 0.6676], ["Si", 0.4759, 0.8623, 0.7152], ["Si", 0.6227, 0.554, 0.6424], ["O", 0.5758, 0.3881, 0.7728], ["O", 0.3089, 0.0316, 0.8737], ["O", 0.7757, 0.6241, 0.6234], ["O", 0.1409, 0.8074, 0.9644], ["O", 0.1917, 0.0075, 0.8244], ["Nb", 0.7144, 0.8796, 0.6651], ["O", 0.4491, 0.1326, 0.747], ["O", 0.3063, 0.1544, 0.6218], ["O", 0.5377, 0.6405, 0.7741]]}, "definitions": "The barrier for holes is the channel's valence edge less the insulator's, and that for electrons is the insulator's conduction edge less the channel's. By our own rule, the glass's valence edge passes over one filled level for every 20 anions, which in oxides usually puts it 0.2 to 0.7 eV under the highest, and with nitrogen can put it further. Its conduction edge passes over up to as many empty levels that are spread over fewer than ten atoms.", "run_times": ["r²SCAN and HSE06 on the channel's crystal (8 atoms): 8 s on 16 vCPUs (Intel Xeon).", "melt, quench and vibrations of the glass with PET-MAD, 6 runs (107 atoms): 1,964 to 2,079 s each on 4 vCPUs (AMD EPYC).", "r²SCAN relaxation of the glass in the DFT code, 6 runs (107 atoms): 195 to 845 s each on 16 vCPUs (AMD EPYC).", "levels of the glass in the DFT code, once with HSE06 and twice with dielectric-dependent PBE0, 6 runs (107 atoms): 280 to 565 s each on 16 vCPUs (AMD EPYC, Intel Xeon).", "melt and quench of the insulator on the channel with PET-MAD, 10 runs (284 atoms): 806 to 1,575 s each on 16 vCPUs (AMD EPYC, Intel Xeon).", "r²SCAN relaxation of the stack in the DFT code, 10 runs (380 atoms): 199 to 353 s each on 16 vCPUs (AMD EPYC, Intel Xeon)."]}